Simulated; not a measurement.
{"film": "amorphous In–Ga oxide (In:Ga = 3:1)", "defect": "one H in an oxygen vacancy", "method": "Plane-wave PAW DFT in VASP 6.6.1, with the potentials In_d, Ga_d_GW, Zn, O and H, at 450 eV, in a periodic amorphous cell of about 72 metal atoms, made self-consistent at the one k-point (¼, ¼, ¼). Each run begins with a rough one in PBEsol, which in a charged cell gives a BRMIX warning, as it starts from neutral atoms. Every run is a single point at a structure that r²SCAN relaxed in our DFT code, in a cell that a learned potential had quenched. A defect's structure is a minimum from a search about one site. It needn't be the lowest there, nor its charge the stable one. The cell has one defect for about 100 O, and a uniform background cancels any charge. Its O are matched to the perfect film's by the least movement, which also names any vacant site, and a distance from the defect is from the nearest of that site and its H. r²SCAN and LAK are meta-GGAs, and HSE06 is a screened hybrid. A quadrupole coupling, as NMR sees it, is C_Q = eQV_zz/h, where V_zz is the largest principal value in size of the electric field gradient at the nucleus, with the atoms at rest and no spin. η is that tensor's asymmetry, from 0 to 1, and near 1 the sign of C_Q means little. Q is 2.85783 for ²H, −25.58 for ¹⁷O, 772 for ¹¹⁵In, 107 for ⁷¹Ga and 122 for ⁶⁷Zn, in mb (Pyykkö, Mol. Phys. 116, 1328, 2018), the last good to 8%. The cores are frozen, so their polarisation is left out. The atoms described are any H, any hydroxyl's O, the nearest metal to any H on metal and, where electrons are trapped, the nearby metal or pair of metals whose spheres gain most s electrons in r²SCAN. Beside an H, those must also match the metals that hold the electrons in our DFT code. If that leaves no O or no metal, the most changed one is added, which is that within 4 Å whose 1s level the defect moves most, up or down. In, Ga and Zn count as bonded to O within 2.65, 2.35 and 2.5 Å, and to H within 2.45, 2.2 and 2.25, and H to O within 1.3.", "film's_making": "The film is modelled by 8 cubic, periodic and stoichiometric cells of 180 atoms, with no surface and no hydrogen of their own. A learned potential cooled each from a melt, at 10 K/ps from 1,900 to 700 K, at no pressure. r²SCAN relaxed the cells to zero pressure, though a cube keeps a shear stress of about 1 GPa, and aged them: it put a vacancy (neutral, and +2) or a proton at each O, or a hydride beside each metal atom, relaxed, undid that and relaxed again, and kept any form that was over 0.04 eV lower with no O–O or metal–metal bond. A wider search can still find lower ones. A sputtered or ALD film isn't made so, and its structure may differ.", "known_errors": "Against PySCF's r²SCAN with all electrons in 11 small molecules, the gradients at In, Ga and Zn were on average 10 to 12% too small with the usual potentials, and 2 to 4% with semicore ones, which free the next s and p shells. With either they were about 4% too small at O, and 3% too large at H. In four cells of amorphous InGaZnO₄, semicore potentials raised In's by 10%, Ga's by 9% and Zn's by 4%. No value here is corrected for that. In five defects' cells with the usual potentials, a cutoff of 600 eV or four k-points moved an element's in r²SCAN by under 1% on average. No larger cell was tried, and no second code has repeated a film.", "lab_check": "Against seven measured couplings of Zn, Ga and O in crystalline oxides and hydroxides, r²SCAN's median miss was 20%, which misses our bar of 15%, LAK's 20% and HSE06's 18%. r²SCAN's were 20 to 26% too small at three Ga, 43% at the one Zn, and up to 17% too large at three O. With semicore potentials, which we tried afterwards, its median miss was 18%. We found none at In or H, or in a film.", "series": "Quadrupole couplings: single H atoms in oxygen vacancies in amorphous In–Ga oxide (In:Ga = 3:1)", "cell": {"name": "cell 4, site 145", "atoms_with_no_defect": "In54 Ga18 O108", "side_Å": 13.26, "film's_density_g/cm³": 6.51}, "charge": "+1", "hydrogen_is": "H on metal", "metals_about_the_vacant_site_in_the_perfect_film": "In4", "atoms_within_4_Å_of_the_defect_or_described_below,_by_their_numbers_in_this_cell,_xyz_in_Å": "the vacant site: 0.43 -0.13 0.03; H 179: 0.00 0.00 0.00; In 51: 0.07 1.47 1.17; In 25: -1.54 -1.21 0.92; O 96: 2.30 1.12 -0.80; In 29: 0.58 0.94 -2.18; O 176: -0.72 2.23 -1.01; O 101: 1.80 0.44 2.12; In 43: 2.90 -0.39 0.65; O 123: -0.75 -2.39 -0.59; O 148: -0.96 0.15 2.49; O 84: -2.93 0.03 0.06; O 76: 0.22 -2.41 1.85; O 118: -0.48 -0.71 -2.95; In 27: 1.01 -3.28 0.12; O 116: 2.81 -2.26 -0.26; In 38: 0.81 -0.99 3.32; In 41: -2.74 1.70 -1.16; O 73: 1.13 3.30 1.11; O 138: 2.18 -0.03 -3.33; O 156: -1.33 3.20 1.61; Ga 64: -1.52 -2.97 -2.10", "nuclei": [{"nucleus": "²H of atom 179", "is": "an H on metal", "neighbours_(and_how_many_O_each_metal_has)": "In at 1.88 Å (5 O), In at 2.16 Å (5 O), In at 2.44 Å (5 O); nearest O at 2.55 and 2.58 Å", "C_Q_MHz": {"r²SCAN": -0.026, "LAK": -0.027, "HSE06": -0.027}, "η": {"r²SCAN": 0.93, "LAK": 0.92, "HSE06": 0.92}}, {"nucleus": "¹⁷O of atom 96", "is": "the most changed O within 4 Å", "neighbours_(and_how_many_O_each_metal_has)": "In at 2.18 Å (5 O), In at 2.20 Å (6 O), In at 2.22 Å (5 O), In at 2.40 Å (6 O)", "from_the_defect_Å": 2.4, "in_the_perfect_film": "In at 2.15 Å (6 O), In at 2.15 Å (5 O), In at 2.24 Å (6 O), In at 2.24 Å (6 O)", "moved_from_there_Å": 0.24, "in_the_perfect_film_in_r²SCAN": {"C_Q_MHz": 1.86, "η": 0.23}, "C_Q_MHz": {"r²SCAN": -1.58, "LAK": -1.5, "HSE06": -1.63}, "η": {"r²SCAN": 0.5, "LAK": 0.51, "HSE06": 0.48}}, {"nucleus": "¹¹⁵In of atom 51", "is": "the nearest metal to an H on metal", "neighbours": "O at 2.12, 2.13, 2.22, 2.27 and 2.44 Å; H at 1.88 Å; nearest metal In at 3.14 Å", "from_the_defect_Å": 1.88, "in_the_perfect_film": "O at 2.09, 2.10, 2.11, 2.22, 2.38 and 2.48 Å; nearest metal In at 3.12 Å", "moved_from_there_Å": 0.13, "in_the_perfect_film_in_r²SCAN": {"C_Q_MHz": 280, "η": 0.98}, "C_Q_MHz": {"r²SCAN": -251, "LAK": -249, "HSE06": -262}, "η": {"r²SCAN": 0.1, "LAK": 0.11, "HSE06": 0.1}}], "other_atoms_within_4_Å": {"columns": "the atom (and its neighbours), its distance from the defect in Å, C_Q in MHz in the perfect film in r²SCAN, the same here in r²SCAN, LAK and HSE06, and η here in r²SCAN", "rows": ["In 25 (5 O and 1 H, was 6 O) 2.16 -140 171 169 180 0.45", "In 29 (5 O and 1 H, was 6 O) 2.44 -102 118 116 125 0.80", "O 176 (In4) 2.55 3.45 3.54 3.31 3.77 0.39", "O 101 (In3, was In3Ga) 2.56 2.44 3.24 3.00 3.42 0.42", "In 43 (5 O) 2.56 -131 -224 -223 -237 0.77", "O 123 (In2Ga) 2.58 5.77 5.66 5.28 5.92 0.04", "O 148 (In4) 2.67 -3.16 -2.90 -2.68 -3.03 0.70", "O 84 (In3) 2.93 5.38 5.40 4.99 5.66 0.27", "O 76 (In4) 2.93 3.04 2.60 2.42 2.73 0.35", "O 118 (In2Ga) 3.08 3.48 4.03 3.84 4.20 0.68", "In 27 (5 O) 3.20 189 189 186 199 0.43", "O 116 (In4) 3.21 3.40 3.63 3.39 3.79 0.39", "In 38 (6 O) 3.42 174 199 198 209 0.29", "In 41 (5 O) 3.42 295 281 278 293 0.40", "O 73 (In4) 3.66 -1.96 -1.92 -1.74 -2.03 0.55", "O 138 (In4) 3.79 2.18 -1.97 -1.79 -2.10 0.85", "O 156 (In2Ga) 3.82 3.72 3.18 2.87 3.41 0.52", "Ga 64 (4 O) 3.94 -18.5 -16.1 -16.2 -16.6 0.57"]}, "run_times": ["r²SCAN ground state, with core levels and field gradients, in VASP, 2 runs (180 atoms): 552 to 614 s each on 16 vCPUs (AMD EPYC).", "LAK ground state, with core levels and field gradients, in VASP (180 atoms): 825 s on 16 vCPUs (AMD EPYC).", "HSE06 ground state, with core levels and field gradients, in VASP (180 atoms): 2,797 s on 16 vCPUs (AMD EPYC)."]}